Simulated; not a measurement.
{"formula": "Mg2SiO4", "space_group": "Pnma", "property": "the elastic constants, and the bulk, shear and Young's moduli", "method": {"name": "small strains, starting from the crystal as relaxed in BEEF-vdW", "program": "VASP 6.6.1", "run_in": "BEEF-vdW", "as_run": ["VASP strained the relaxed crystal, in BEEF-vdW."], "in_general": "The cell is strained slightly along each independent direction, its atoms are relaxed, and the elastic constants are read from the stresses, in the ground state's own method and magnetic order. The moduli are Hill's means for a dense polycrystal at 0 K. They say how a perfect crystal gives at first, and nothing of when it yields or breaks. Our DFT code, VASP or ABINIT gives the forces and stresses, and our own scripts fit the constants to them. Outside our DFT code they also relax the atoms, and they correct VASP's stress for its cutoff."}, "notes": ["VASP strained the relaxed crystal, in BEEF-vdW."], "structure": {"cell": {"a": 10.359, "b": 6.064, "c": 4.811}, "sites": [["Mg", "4a", 0, 0, 0], ["Mg", "4c", 0.2218, 0.25, 0.4919], ["Si", "4c", 0.4062, 0.25, 0.9257], ["O", "4c", 0.0523, 0.25, 0.7221], ["O", "4c", 0.4083, 0.25, 0.2641], ["O", "8d", 0.1625, 0.534, 0.2775]], "relaxed_in": "BEEF-vdW", "starting_structure": "a measured one from the Crystallography Open Database"}, "values": {"bulk_modulus_in_GPa": 115, "shear_modulus_in_GPa": 75, "Young's_modulus_in_GPa": 185}, "notes_on_the_results": {"notes": ["Elastic constants in GPa (atoms relaxed under strains of about 1%, x along a and y in the plane of a and b): C₁₁ = 181, C₁₂ = 61.6, C₁₃ = 57.9, C₂₂ = 218, C₂₃ = 60.2, C₃₃ = 298, C₄₄ = 75.6, C₅₅ = 73.0, C₆₆ = 62.1.", "A polycrystal, by Hill's mean: bulk modulus 115 GPa, shear modulus 75.2 GPa, Young's modulus 185 GPa, Poisson's ratio 0.23."]}, "run_times": {"this_calculation": ["The learned potential PET-OMat, finite-difference Hessian to precondition DFT's relaxation, 7 runs (28 atoms): 11 to 13 s each on 4 vCPUs (AMD EPYC), summing to 85 s.", "VASP, BEEF-vdW relaxation in a fixed cell for the elastic constants, 7 runs (28 atoms, 72 k-points): from 5.2 min (4 steps) to 13 min (6 steps) on 32 vCPUs, summing to 53 min.", "Together these used 29 vCPU-hours."]}}